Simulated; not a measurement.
{"material": "P6₃/mmc C(0001) on I4/mmm TiAl₃(112)", "family": "joints between two conductors", "design": {"substrate": "TiAl3", "film": "C P6_3/mmc", "fit": 1}, "method": "One abrupt interface between two stoichiometric slabs in vacuum, at 0 K, with the film strained to the substrate. Indices are on the axes of each space group's standard setting. Each crystal was relaxed beforehand in r²SCAN+rVV10 in VASP. The learned potential PET-MAD ranked its faces and endings, and with D3 chose the arrangement, and but for magnetic metals and some other magnets set the film's thinning and inner displacements and each slab's far face, which DFT holds as they are. r²SCAN+rVV10 in our DFT code (PAW, 480 eV, dipole correction) relaxed up to 6 Å on each side of the interface, and the same atoms of each slab alone, for up to three pairs of endings. The values are those of the pair with the highest work of separation less the cost of its two cuts, which is the potential's less what the bare slabs gain in DFT.", "check_against_measurements": {"summary": "The works were compared with published values for 30 pairs. The 6 pairs of solid elements, whose values rest on estimated surface energies, were 0.27 J/m² off (root mean square), but the 24 of a metal on a carbide, nitride or boride, mostly measured as liquid drops and then raised by 28% (the median by which the solid metals' calculated surface energies exceed their liquids' measured surface tensions), were 1.3 J/m² too high on average, and their differences hardly beat predicting none (1.15 against 1.26 J/m²). The work functions of 41 faces, nearly all of elements, were 0.31 eV off, and 0.11 eV too low on average. Works between other compounds, and the distance, are unchecked. About a fifth of the library was added after this comparison: most of its magnets, ordered alloys and semimetals, every crystal of over 24 atoms, and those with Pr, Nd or a noble gas.", "properties": {"work of separation": {"bar": "missed, with an error in a change of 1.18 J/m², against a bar of 0.45 and 1.44 for predicting no change", "least_change_taken_as_resolved": "1.45 J/m²"}, "contact potential": {"bar": "missed, with an error in a change of 0.41 eV, against a bar of 0.30 and 0.82 for predicting no change", "least_change_taken_as_resolved": "0.45 eV"}}}, "warnings": ["Nothing tests how far the two crystals would react in time, or whether this interface could be grown. Other faces, endings or oxygen contents can give very different values."], "caution": "Some of these results are doubtful; see the notes after them.", "substrate": {"formula": "TiAl3", "space_group": "I4/mmm", "lattice_lengths_A": [3.816, 3.816, 8.548], "face": "(112)", "cells_in_the_ending": 1, "outer_planes_before_relaxing": "TiAl₃, TiAl₃ at 2.3 Å", "on_the_relaxed_bare_face": "each element's outermost atom lies at a depth of 0.0 Å for Al and 0.2 Å for Ti", "bare_work_function_eV": 4.23}, "film": {"formula": "C", "space_group": "P6_3/mmc", "lattice_lengths_A": [2.456, 2.456, 6.64], "face": "(0001)", "cells_in_the_ending": 1, "outer_planes_before_relaxing": "C₂, C₂ at 3.3 Å", "note": "The lattice lengths are the unstrained crystal's, and the bare levels the strained film's.", "bare_work_function_eV": 4.28}, "fit": "21 cells of C(0001) on 4 of TiAl₃(112), with [1-210] along [1-31], in 109.1 Å² and 264 atoms; the film is strained by +0.8% and −1.4% in the plane and +0.3% along its normal", "values": {"work_of_separation_J_per_m2": 0.36, "shortest_distance_across_A": 3.58, "contact_potential_eV": 0.06}, "standard_errors": {"contact_potential_eV": 0.13}, "definitions": {"work_of_separation_J_per_m2": "The energy to part the interface into two relaxed slabs, with the film still strained.", "shortest_distance_across_A": "The shortest distance between an atom of the substrate and one of the film.", "contact_potential_eV": "The film's work function less the substrate's, on the bare faces that join.", "standard_errors": "Rough allowances for tied endings, a field in a slab, charge in r²SCAN's bands or a semimetal's gap on the k-mesh. They aren't statistical, and leave out the method's own error."}, "search": ["the learned potential PET-MAD, with D3's dispersion, relaxed 32 placings, and has a work of separation of 0.09 J/m² for this one", "TiAl₃ ends, before relaxing and in one cell of its face, in TiAl₃, TiAl₃ at 2.3 Å", "C ends, before relaxing and in one cell of its face, in C₂, C₂ at 3.3 Å"], "other_endings": [], "bonding": "shortest distance across 3.58 Å (C–Al, the film's atom first); contacts within 1.17 times their covalent radii and 0.7 Å of both atoms' shortest: none", "structure": {"cell_A": [[5.054, 5.396, 0.0], [-10.109, 10.792, 0.0], [0.0, 0.0, 38.4]], "symbols": "Ti Al Al Al Ti Al Al Al Ti Al Al Al Ti Al Al Al Ti Al Al Al Ti Al Al Al Ti Al Al Al Ti Al Al Al Ti Al Al Al Ti Al Al Al Ti Al Al Al Ti Al Al Al Ti Al Al Al Ti Al Al Al Ti Al Al Al Ti Al Al Al Ti Al Al Al Ti Al Al Al Ti Al Al Al Ti Al Al Al Ti Al Al Al Ti Al Al Al Ti Al Al Al Ti Al Al Al C C C C C C C C C C C C C C C C C C C C C C C C C C C C C C C C C C C C C C C C C C C C C C C C C C C C C C C C C C C C C C C C C C C C C C C C C C C C C C C C C C C C C C C C C C C C C C C C C C C C C C C C C C C C C C C C C C C C C C C C C C C C C C C C C C C C C C C C C C C C C C C C C C C C C C C C C C C C C C C C C C C C C C C C", "substrate_atoms": 96, "positions_from_the_learned_potential_A": [[-2.14, 8.1, 6.85], [-2.33, 5.4, 6.75], [-4.74, 6.78, 6.8], [-4.74, 9.41, 6.8], [-0.73, 5.4, 9.04], [-0.69, 8.09, 9.11], [-3.24, 9.44, 9.07], [-3.25, 6.74, 9.07], [-4.32, 8.09, 11.35], [-4.32, 5.4, 11.35], [-1.79, 6.75, 11.35], [-1.79, 9.44, 11.35], [-2.88, 5.4, 13.63], [-2.88, 8.09, 13.63], [-0.35, 9.44, 13.63], [-0.35, 6.75, 13.63], [-1.43, 8.09, 15.93], [-1.41, 5.39, 15.88], [-3.96, 6.73, 15.9], [-3.96, 9.45, 15.9], [-0.01, 10.79, 18.23], [-4.87, 8.09, 18.15], [-2.5, 9.48, 18.13], [-2.5, 6.71, 18.14], [-7.2, 8.1, 6.85], [-2.33, 10.8, 6.75], [-4.74, 12.18, 6.8], [-4.74, 14.81, 6.8], [-0.73, 10.79, 9.04], [-5.75, 8.09, 9.11], [-8.3, 9.44, 9.07], [-3.25, 12.14, 9.07], [-4.32, 13.49, 11.35], [-4.32, 10.79, 11.35], [-1.79, 12.14, 11.35], [-6.85, 9.44, 11.35], [-2.88, 10.79, 13.63], [-2.88, 13.49, 13.63], [-5.41, 9.44, 13.63], [-5.41, 6.75, 13.63], [-6.49, 8.09, 15.93], [-1.41, 10.79, 15.89], [-3.96, 12.13, 15.9], [-3.96, 14.85, 15.89], [-5.06, 10.79, 18.21], [-4.87, 13.49, 18.17], [-7.56, 9.48, 18.13], [-2.5, 12.1, 18.13], [-7.2, 13.49, 6.85], [-7.39, 10.8, 6.75], [0.32, 1.39, 6.8], [0.32, 4.01, 6.8], [-5.78, 10.79, 9.04], [-5.75, 13.49, 9.11], [1.81, 4.05, 9.07], [-8.3, 12.14, 9.07], [0.73, 2.7, 11.35], [-9.38, 10.79, 11.35], [-6.85, 12.14, 11.35], [3.26, 4.05, 11.35], [-7.93, 10.79, 13.63], [2.17, 2.7, 13.63], [-5.41, 14.84, 13.63], [-5.41, 12.14, 13.63], [-6.49, 13.49, 15.93], [-6.46, 10.79, 15.89], [1.1, 1.34, 15.9], [1.09, 4.05, 15.9], [5.04, 5.4, 18.16], [0.2, 2.7, 18.17], [2.56, 4.08, 18.14], [-7.55, 12.1, 18.15], [-2.14, 2.7, 6.85], [2.72, 5.4, 6.75], [0.32, 6.78, 6.8], [0.32, 9.41, 6.8], [4.33, 5.4, 9.04], [-0.69, 2.7, 9.11], [-3.24, 4.05, 9.07], [1.81, 6.74, 9.07], [0.73, 8.09, 11.35], [0.73, 5.4, 11.35], [3.26, 6.75, 11.35], [-1.79, 4.05, 11.35], [2.17, 5.4, 13.63], [2.17, 8.09, 13.63], [-0.35, 4.05, 13.63], [-0.35, 1.35, 13.63], [-1.43, 2.7, 15.93], [3.64, 5.39, 15.87], [1.1, 6.73, 15.9], [1.09, 9.45, 15.9], [-0.01, 5.39, 18.2], [0.19, 8.09, 18.16], [-2.49, 4.08, 18.13], [2.56, 6.71, 18.13], [-8.95, 11.33, 31.65], [4.86, 5.5, 31.65], [-9.0, 11.3, 28.14], [-4.27, 15.33, 28.14], [-8.98, 11.3, 24.66], [4.82, 5.48, 24.67], [-9.0, 11.3, 21.34], [-4.27, 15.32, 21.34], [-8.22, 9.02, 31.65], [-4.53, 13.98, 31.65], [-8.28, 8.99, 28.14], [-3.55, 13.02, 28.14], [-8.25, 9.0, 24.66], [-4.56, 13.97, 24.66], [-8.29, 8.98, 21.34], [-3.56, 13.01, 21.33], [-5.58, 14.93, 31.65], [3.17, 3.71, 31.65], [-5.63, 14.9, 28.14], [-5.96, 13.53, 28.14], [-5.61, 14.9, 24.67], [3.15, 3.69, 24.67], [-5.64, 14.89, 21.35], [-5.96, 13.52, 21.34], [-5.09, 6.19, 31.65], [-1.4, 11.16, 31.65], [-5.15, 6.17, 28.14], [-0.42, 10.19, 28.14], [-5.12, 6.17, 24.63], [-1.43, 11.14, 24.63], [-5.16, 6.15, 21.2], [-0.43, 10.17, 21.21], [-2.45, 12.1, 31.65], [-3.81, 11.67, 31.65], [-2.5, 12.08, 28.14], [-2.83, 10.7, 28.14], [-2.47, 12.08, 24.64], [-3.84, 11.65, 24.64], [-2.51, 12.07, 21.29], [-2.84, 10.69, 21.25], [-4.85, 12.61, 31.65], [-6.21, 12.19, 31.65], [-4.91, 12.59, 28.14], [-5.24, 11.22, 28.14], [-4.88, 12.59, 24.65], [-6.24, 12.16, 24.66], [-4.92, 12.57, 21.29], [-5.24, 11.2, 21.22], [-7.26, 13.13, 31.65], [1.49, 1.91, 31.65], [-7.32, 13.1, 28.14], [-7.64, 11.73, 28.14], [-7.29, 13.1, 24.67], [1.46, 1.88, 24.67], [-7.32, 13.09, 21.34], [-7.64, 11.72, 21.34], [-1.97, 3.36, 31.65], [1.73, 8.33, 31.65], [-2.02, 3.34, 28.14], [2.71, 7.36, 28.14], [-1.99, 3.35, 24.65], [1.71, 8.31, 24.66], [-2.03, 3.33, 21.31], [2.7, 7.35, 21.33], [0.68, 9.27, 31.65], [-0.68, 8.85, 31.65], [0.63, 9.25, 28.14], [0.3, 7.88, 28.14], [0.65, 9.25, 24.65], [-0.71, 8.82, 24.65], [0.63, 9.24, 21.27], [0.29, 7.87, 21.29], [-1.72, 9.79, 31.65], [-3.09, 9.36, 31.65], [-1.78, 9.76, 28.14], [-2.11, 8.39, 28.14], [-1.75, 9.77, 24.63], [-3.11, 9.34, 24.63], [-1.79, 9.75, 21.25], [-2.12, 8.38, 21.27], [-4.13, 10.3, 31.65], [-5.49, 9.87, 31.65], [-4.19, 10.28, 28.14], [-4.51, 8.9, 28.14], [-4.16, 10.28, 24.64], [-5.52, 9.85, 24.64], [-4.2, 10.26, 21.22], [-4.52, 8.89, 21.26], [-6.54, 10.81, 31.65], [-7.9, 10.39, 31.65], [-6.6, 10.79, 28.14], [-6.92, 9.42, 28.14], [-6.57, 10.79, 24.65], [-7.93, 10.37, 24.66], [-6.6, 10.77, 21.29], [-6.93, 9.4, 21.32], [3.81, 6.45, 31.65], [2.45, 6.02, 31.65], [3.75, 6.42, 28.14], [3.43, 5.05, 28.14], [3.78, 6.42, 24.67], [2.42, 6.0, 24.67], [3.75, 6.42, 21.34], [3.42, 5.04, 21.35], [1.4, 6.96, 31.65], [0.04, 6.53, 31.65], [1.35, 6.94, 28.14], [1.02, 5.56, 28.14], [1.37, 6.94, 24.65], [0.01, 6.52, 24.65], [1.35, 6.93, 21.31], [1.02, 5.55, 21.27], [-1.0, 7.47, 31.65], [-2.36, 7.05, 31.65], [-1.06, 7.45, 28.14], [-1.38, 6.08, 28.14], [-1.04, 7.46, 24.65], [-2.39, 7.03, 24.64], [-1.07, 7.44, 21.27], [-1.39, 6.06, 21.27], [-3.41, 7.99, 31.65], [-4.77, 7.56, 31.65], [-3.47, 7.96, 28.14], [-3.79, 6.59, 28.14], [-3.44, 7.97, 24.64], [-4.8, 7.54, 24.64], [-3.48, 7.95, 21.27], [-3.8, 6.58, 21.26], [-5.82, 8.5, 31.65], [-7.18, 8.07, 31.65], [-5.87, 8.48, 28.14], [-6.2, 7.11, 28.14], [-5.84, 8.48, 24.63], [-7.2, 8.05, 24.65], [-5.88, 8.46, 21.3], [-6.21, 7.1, 21.26], [2.13, 4.65, 31.65], [0.77, 4.22, 31.65], [2.07, 4.62, 28.14], [1.74, 3.25, 28.14], [2.1, 4.63, 24.67], [0.74, 4.2, 24.67], [2.07, 4.61, 21.33], [1.74, 3.24, 21.35], [-0.28, 5.16, 31.65], [-1.64, 4.73, 31.65], [-0.34, 5.14, 28.14], [-0.66, 3.77, 28.14], [-0.31, 5.14, 24.66], [-1.67, 4.72, 24.65], [-0.34, 5.13, 21.24], [-0.67, 3.76, 21.29], [-2.69, 5.68, 31.65], [-4.05, 5.25, 31.65], [-2.74, 5.65, 28.14], [-3.07, 4.28, 28.14], [-2.72, 5.66, 24.64], [-4.08, 5.23, 24.64], [-2.75, 5.64, 21.3], [-3.07, 4.27, 21.31], [0.44, 2.85, 31.65], [-0.92, 2.42, 31.65], [0.38, 2.82, 28.14], [0.06, 1.45, 28.14], [0.42, 2.83, 24.67], [-0.95, 2.4, 24.67], [0.38, 2.82, 21.34], [0.06, 1.45, 21.34]], "relaxed_positions_A": [[-2.14, 8.1, 6.85], [-2.33, 5.4, 6.75], [-4.74, 6.78, 6.8], [-4.74, 9.41, 6.8], [-0.73, 5.4, 9.04], [-0.69, 8.09, 9.11], [-3.24, 9.44, 9.07], [-3.25, 6.74, 9.07], [-4.32, 8.09, 11.35], [-4.32, 5.4, 11.35], [-1.79, 6.75, 11.35], [-1.79, 9.44, 11.35], [-2.88, 5.4, 13.63], [-2.88, 8.09, 13.63], [-0.35, 9.44, 13.63], [-0.35, 6.75, 13.63], [-1.42, 8.1, 15.95], [-1.45, 5.4, 15.88], [-3.96, 6.74, 15.92], [-3.96, 9.45, 15.92], [-0.01, 10.8, 18.12], [-4.9, 8.1, 18.29], [-2.49, 9.49, 18.19], [-2.49, 6.71, 18.18], [-7.2, 8.1, 6.85], [-2.33, 10.8, 6.75], [-4.74, 12.18, 6.8], [-4.74, 14.81, 6.8], [-0.73, 10.79, 9.04], [-5.75, 8.09, 9.11], [-8.3, 9.44, 9.07], [-3.25, 12.14, 9.07], [-4.32, 13.49, 11.35], [-4.32, 10.79, 11.35], [-1.79, 12.14, 11.35], [-6.85, 9.44, 11.35], [-2.88, 10.79, 13.63], [-2.88, 13.49, 13.63], [-5.41, 9.44, 13.63], [-5.41, 6.75, 13.63], [-6.48, 8.1, 15.96], [-1.45, 10.79, 15.88], [-3.96, 12.14, 15.92], [-3.96, 14.84, 15.92], [-5.06, 10.8, 18.12], [-4.9, 13.49, 18.3], [-7.55, 9.49, 18.19], [-2.49, 12.1, 18.19], [-7.2, 13.49, 6.85], [-7.39, 10.8, 6.75], [0.32, 1.39, 6.8], [0.32, 4.01, 6.8], [-5.78, 10.79, 9.04], [-5.75, 13.49, 9.11], [1.81, 4.05, 9.07], [-8.3, 12.14, 9.07], [0.73, 2.7, 11.35], [-9.38, 10.79, 11.35], [-6.85, 12.14, 11.35], [3.26, 4.05, 11.35], [-7.93, 10.79, 13.63], [2.17, 2.7, 13.63], [-5.41, 14.84, 13.63], [-5.41, 12.14, 13.63], [-6.48, 13.49, 15.96], [-6.5, 10.79, 15.88], [1.09, 1.35, 15.92], [1.09, 4.05, 15.92], [5.05, 5.4, 18.12], [0.16, 2.7, 18.29], [2.56, 4.1, 18.19], [-7.54, 12.1, 18.19], [-2.14, 2.7, 6.85], [2.72, 5.4, 6.75], [0.32, 6.78, 6.8], [0.32, 9.41, 6.8], [4.33, 5.4, 9.04], [-0.69, 2.7, 9.11], [-3.24, 4.05, 9.07], [1.81, 6.74, 9.07], [0.73, 8.09, 11.35], [0.73, 5.4, 11.35], [3.26, 6.75, 11.35], [-1.79, 4.05, 11.35], [2.17, 5.4, 13.63], [2.17, 8.09, 13.63], [-0.35, 4.05, 13.63], [-0.35, 1.35, 13.63], [-1.42, 2.7, 15.96], [3.61, 5.4, 15.88], [1.09, 6.74, 15.92], [1.09, 9.45, 15.92], [-0.01, 5.4, 18.12], [0.15, 8.1, 18.3], [-2.49, 4.09, 18.19], [2.57, 6.71, 18.18], [-8.92, 11.3, 32.06], [4.89, 5.48, 32.06], [-8.97, 11.28, 28.54], [-4.24, 15.3, 28.54], [-9.0, 11.3, 25.21], [4.81, 5.47, 25.21], [-9.0, 11.27, 21.87], [-4.27, 15.29, 21.87], [-8.19, 8.99, 32.06], [-4.5, 13.96, 32.06], [-8.25, 8.97, 28.54], [-3.52, 12.99, 28.54], [-8.28, 8.99, 25.21], [-4.58, 13.95, 25.21], [-8.28, 8.95, 21.87], [-3.55, 12.98, 21.88], [-5.55, 14.9, 32.06], [3.2, 3.68, 32.06], [-5.6, 14.88, 28.54], [-5.93, 13.51, 28.54], [-5.63, 14.9, 25.21], [3.12, 3.68, 25.21], [-5.63, 14.86, 21.87], [-5.95, 13.49, 21.86], [-5.07, 6.17, 32.06], [-1.37, 11.13, 32.06], [-5.12, 6.14, 28.54], [-0.39, 10.17, 28.54], [-5.15, 6.16, 25.21], [-1.45, 11.13, 25.21], [-5.14, 6.13, 21.86], [-0.42, 10.15, 21.86], [-2.42, 12.08, 32.06], [-3.78, 11.65, 32.06], [-2.48, 12.05, 28.54], [-2.8, 10.68, 28.54], [-2.5, 12.07, 25.21], [-3.86, 11.64, 25.21], [-2.5, 12.04, 21.87], [-2.82, 10.67, 21.87], [-4.83, 12.59, 32.06], [-6.19, 12.16, 32.06], [-4.88, 12.57, 28.54], [-5.21, 11.19, 28.54], [-4.91, 12.58, 25.21], [-6.27, 12.16, 25.21], [-4.91, 12.55, 21.86], [-5.23, 11.18, 21.85], [-7.23, 13.1, 32.06], [1.52, 1.88, 32.06], [-7.29, 13.08, 28.54], [-7.61, 11.71, 28.54], [-7.31, 13.1, 25.21], [1.44, 1.88, 25.21], [-7.31, 13.06, 21.86], [-7.64, 11.69, 21.86], [-1.94, 3.34, 32.06], [1.76, 8.31, 32.06], [-1.99, 3.31, 28.54], [2.74, 7.34, 28.54], [-2.02, 3.33, 25.21], [1.68, 8.3, 25.21], [-2.02, 3.3, 21.86], [2.71, 7.33, 21.87], [0.71, 9.25, 32.06], [-0.65, 8.82, 32.06], [0.65, 9.22, 28.54], [0.33, 7.85, 28.54], [0.63, 9.24, 25.21], [-0.73, 8.82, 25.21], [0.63, 9.21, 21.87], [0.31, 7.84, 21.87], [-1.7, 9.76, 32.06], [-3.06, 9.34, 32.06], [-1.75, 9.74, 28.54], [-2.08, 8.37, 28.54], [-1.78, 9.76, 25.21], [-3.14, 9.33, 25.21], [-1.78, 9.73, 21.87], [-2.1, 8.36, 21.87], [-4.1, 10.28, 32.06], [-5.46, 9.85, 32.06], [-4.16, 10.25, 28.54], [-4.48, 8.88, 28.54], [-4.19, 10.27, 25.21], [-5.55, 9.84, 25.21], [-4.18, 10.24, 21.86], [-4.51, 8.87, 21.87], [-6.51, 10.79, 32.06], [-7.87, 10.36, 32.06], [-6.57, 10.77, 28.54], [-6.89, 9.4, 28.54], [-6.59, 10.79, 25.21], [-7.95, 10.36, 25.21], [-6.59, 10.75, 21.86], [-6.92, 9.38, 21.87], [3.84, 6.42, 32.06], [2.48, 6.0, 32.06], [3.78, 6.4, 28.54], [3.46, 5.03, 28.54], [3.76, 6.42, 25.21], [2.4, 5.99, 25.21], [3.76, 6.39, 21.87], [3.44, 5.01, 21.87], [1.43, 6.94, 32.06], [0.07, 6.51, 32.06], [1.38, 6.91, 28.54], [1.05, 5.54, 28.54], [1.35, 6.93, 25.21], [-0.01, 6.5, 25.21], [1.35, 6.9, 21.86], [1.03, 5.53, 21.85], [-0.97, 7.45, 32.06], [-2.33, 7.02, 32.06], [-1.03, 7.43, 28.54], [-1.36, 6.05, 28.54], [-1.05, 7.44, 25.21], [-2.41, 7.02, 25.21], [-1.05, 7.42, 21.86], [-1.38, 6.04, 21.86], [-3.38, 7.96, 32.06], [-4.74, 7.54, 32.06], [-3.44, 7.94, 28.54], [-3.76, 6.57, 28.54], [-3.46, 7.96, 25.21], [-4.82, 7.53, 25.21], [-3.46, 7.93, 21.87], [-3.78, 6.56, 21.87], [-5.79, 8.48, 32.06], [-7.15, 8.05, 32.06], [-5.84, 8.45, 28.54], [-6.17, 7.08, 28.54], [-5.87, 8.47, 25.21], [-7.23, 8.05, 25.21], [-5.87, 8.44, 21.87], [-6.19, 7.07, 21.87], [2.15, 4.62, 32.06], [0.79, 4.2, 32.06], [2.1, 4.6, 28.54], [1.77, 3.23, 28.54], [2.07, 4.62, 25.21], [0.71, 4.19, 25.21], [2.08, 4.59, 21.86], [1.75, 3.22, 21.86], [-0.25, 5.14, 32.06], [-1.61, 4.71, 32.06], [-0.31, 5.11, 28.54], [-0.63, 3.74, 28.54], [-0.33, 5.13, 25.21], [-1.69, 4.7, 25.21], [-0.33, 5.1, 21.85], [-0.66, 3.73, 21.86], [-2.66, 5.65, 32.06], [-4.02, 5.22, 32.06], [-2.72, 5.63, 28.54], [-3.04, 4.26, 28.54], [-2.74, 5.65, 25.21], [-4.1, 5.22, 25.21], [-2.74, 5.61, 21.87], [-3.07, 4.24, 21.87], [0.47, 2.83, 32.06], [-0.89, 2.4, 32.06], [0.41, 2.8, 28.54], [0.09, 1.43, 28.54], [0.39, 2.82, 25.21], [-0.97, 2.39, 25.21], [0.39, 2.79, 21.86], [0.07, 1.42, 21.87]], "largest_force_eV_per_A": 0.109}, "notes_on_the_results": {"warnings": ["C has few states at its Fermi level, which its faces, strain or doping can therefore move, and it's calculated without spin–orbit coupling. On this k-mesh its slab shows a gap of 0.25 eV, within which that level is unsure, and the standard errors allow half of it."]}, "run_times": ["structure search with the learned potential PET-MAD and D3 (264 atoms): 1,274 s on 16 vCPUs (AMD EPYC).", "r²SCAN+rVV10 relaxation of a slab in our DFT code, 5 runs (96 to 264 atoms): 44 to 1,403 s each on 16 vCPUs (AMD EPYC, Intel Xeon).", "r²SCAN+rVV10 single point of a slab in our DFT code (264 atoms): 320 s on 60 vCPUs (Intel Xeon).", "r²SCAN+rVV10 single point of a slab in our DFT code, 2 runs (96 to 168 atoms): 130 to 315 s each on 16 vCPUs (AMD EPYC, Intel Xeon)."]}